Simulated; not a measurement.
{"formula": "YbCr2Al20", "space_group": "Fd-3m", "property": "magnetic ground state among collinear orders", "method": {"name": "r²SCAN", "program": "dft", "known_error": "On metals of V to Ni other than oxides and halides in our tests, it told rightly whether a magnet has a net moment or is an antiferromagnet in 82 of 96, made strong magnets' net moments 14% too large on average, and gave moments to 13 of 22 that have no magnetic order."}, "notes": ["The moments are spins alone, and a site's is that within a sphere whose radius is about 0.4 of its atom's shortest bond.", "The values with spin–orbit coupling rest on a further run, with no atom moved and the spins started along c. All the others leave it out.", "The polarisation is averaged over about 0.1 eV.", "Moments that are too large can reverse the polarisation's sign, as they do in iron.", "r²SCAN binds trivalent Yb too weakly, by about 0.6 eV for each Yb atom beyond its usual error, and divalent YbCl₂ by 0.4, in our tests against measurement. It also puts Yb's filled 4f levels too high, which narrows the gap of a compound of divalent Yb or closes it.", "In our tests r²SCAN made most magnetic metals' net moments too large, a few by over half. A weak moment can be several times too large, and even a large one may not be real."], "caution": "Some of these results are doubtful; see the notes after them.", "structure": {"origin_choice": 2, "cell": {"a": 14.33}, "sites": [["Yb", "8a", 0.125, 0.125, 0.125], ["Cr", "16d", 0.5, 0.5, 0.5], ["Al", "16c", 0, 0, 0], ["Al", "48f", 0.4882, 0.125, 0.125], ["Al", "96g", 0.0587, 0.0587, 0.3257]], "relaxed_in": "r²SCAN", "starting_structure": "a measured one from the Crystallography Open Database"}, "values": {"magnetic_order": "ferromagnetic", "kind_of_order_is_decided_in_this_method": true, "net_moment_μB_per_formula_unit": 3.29, "magnetisation_T": 0.1, "site_moments_μB": {"Cr": 1.71}, "spin_polarisation_at_fermi_level_percent": 9, "with_spin_orbit": {"sizes_of_spin_moments_μB": {"Cr": 1.7}, "net_spin_moment_μB_per_formula_unit": 3.26}, "without_it_on_the_same_k_points": {"sizes_of_spin_moments_μB": {"Cr": 1.7}, "net_spin_moment_μB_per_formula_unit": 3.26}, "list_of_orders": [{"order": "parallel spins", "energy_meV_per_magnetic_atom": 0}, {"order": "spins opposed in 1/3 of the Cr–Cr pairs at 5.07 Å", "energy_meV_per_magnetic_atom": 47}, {"order": "spins opposed in 1/4 of the Cr–Cr pairs at 5.07 Å", "energy_meV_per_magnetic_atom": 48}, {"order": "spins opposed in 2/3 of the Cr–Cr pairs at 5.07 Å", "energy_meV_per_magnetic_atom": 87}]}, "ground_state": {"method": "r²SCAN", "program": "dft", "energy_above_hull_meV_per_atom": 0}, "notes_on_the_results": {"notes": ["By their coarse meshes of k-points, the list's energies can be several meV off.", "This is the lowest state found from eight collinear starts. The list's distances and energies, per Cr, are from rougher runs with fewer k-points, on the structure relaxed from parallel spins. With the two compared states relaxed and with the full k-points, the best other state lies 39 meV per Cr higher. The list leaves out the state without moments, which lies at +163."]}}